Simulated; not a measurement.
{"formula": "Mn3Si", "space_group": "I4/mmm", "property": "magnetocrystalline anisotropy and orbital moments", "method": {"name": "r²SCAN with spin–orbit coupling, in the projected form, by second variation, summed by tetrahedra", "program": "dft", "known_error": "On 20 ferromagnetic metals in our tests, given their measured structures and orders, it had the measured easy direction for 16 and the anisotropy constant within a factor of two for 10, but another order can reverse its sign. r²SCAN has no unique form for spins that can tilt. On 60 random magnets with small cells, in the DFT code but with smearing, older PAW data and coarser k-meshes, the spin–orbit part in its multicollinear form, which we trust less, differed from the projected form's by a median of 21%, and had the other sign for 6. In the projected form, second variation came within 10% of self-consistent runs for 56 of the 58 of those that had both."}, "notes": ["These values belong to the calculated collinear order, which may well not be the real one, and another order would have others.", "The anisotropy field is 2K/M, the magnetic hardness is √(K/μ₀M²), and the bound on the energy product is for a coercivity as large as that field.", "The anisotropy is for 0 K, and includes the dipolar energy. We haven't tested the orbital moments against measurements.", "The remaining notes are on the crystal's structure and ground state.", "r²SCAN can give a metal moments that are too large, or that the real one lacks, and can choose the wrong order.", "r²SCAN's large moments on Mn made several metals' volumes over 5% too large in our tests."], "caution": "The crystal's structure or ground state is in some doubt; see the notes after the results.", "values": {"anisotropy_constant_MJ_per_m3": 1.65, "anisotropy_energy_meV_per_magnetic_atom": 0.16, "easy_axis": "c", "direction_is_clear_of_the_k_point_error": true, "anisotropy_field_T": 16, "magnetic_hardness_parameter": 5.51, "bound_on_the_energy_product_kJ_per_m3": 14, "spin_magnetisation_T": 0.26, "orbital_moments_μB": {"spins along c": {"Mn1": 0.012, "Mn2": 0.016}, "spins along a": {"Mn1": 0.011, "Mn2": 0.014}}}, "structure": {"cell": {"a": 3.692, "c": 7.059}, "sites": [["Mn", "2a", 0, 0, 0], ["Mn", "4d", 0, 0.5, 0.25], ["Si", "2b", 0, 0, 0.5]], "relaxed_in": "r²SCAN", "starting_structure": "a calculated one from the Alexandria database"}, "ground_state": {"method": "r²SCAN", "program": "dft", "energy_above_hull_meV_per_atom": 0, "magnetic_order": "ferrimagnetic"}, "notes_on_the_results": {"notes": ["In the calculated order, spins are opposed in all of the Mn1–Mn2 pairs at 2.55 Å and in none of the Mn2–Mn2 pairs at 2.61 Å. An element's sites are numbered as they come in the structure. The real crystal's pattern can be another.", "Spin–orbit coupling is added to the collinear state by second variation. In r²SCAN the spin moments within atomic spheres are Mn1 −3.34, Mn2 2.28, Si −0.08 μB.", "The easy axis is c. Spins at right angles to it, along a, cost 0.165 meV per magnetic atom more, so K = 1.65 MJ/m³, to within about 0.01 from the k-points and how they are summed.", "In meV per magnetic atom, the energy along a less that along c is made of +0.219 from spin–orbit coupling in second variation with smearing, +0.001 from removing the smearing and −0.055 from the dipolar fields between the atoms (without a sample's shape). Half the change in each element's spin–orbit energy is Mn +0.215, Si +0.002. That splits what two elements cause together equally between them, and would add up to the first part if second order were exact.", "Orbital moments are means over a site's atoms, projected on orthogonalised (Löwdin) atomic orbitals, in second variation, and positive where parallel to the atom's spin.", "The dipolar part is summed over the spin density of the run without spin–orbit coupling. It leaves out each atom's field on itself, taking an atom to be all the points that lie nearest to it. With touching spheres as the atoms, it would be −0.053 meV per magnetic atom, in place of −0.055.", "In its projected form, r²SCAN sees the spin density only along the direction that is being tested, so a tilt of the spins away from that direction has no exchange field.", "The finest k-mesh has 6,912 points. The directions' energies are summed on it by tetrahedra, which have no smearing but converge more slowly with the k-mesh. The density, the spin and orbital moments and the elements' shares have a Gaussian smearing of 0.1 eV. The PAW data and the cutoff, of 528 eV, are the defaults of the DFT code.", "The remaining notes are on the crystal's structure and ground state.", "The crystal's relaxation moved far from the starting structure.", "The crystal's relaxation began in space group Immm with 4 atoms in the primitive cell, and ended within 0.03 Å of the higher symmetry of space group I4/mmm."]}, "run_times": {"this_property": ["r²SCAN single point (4 atoms, 864 k-points, spin-polarised): 6 s on 4 vCPUs (Intel Xeon).", "NumPy and SciPy, dipolar sum over the spin density: 1 s on 4 vCPUs (Intel Xeon).", "r²SCAN single point with force-theorem magnetic anisotropy, continued from the converged state (4 atoms, 864 k-points, 6,912-point k-mesh for the non-self-consistent bands, spin-polarised): 42 s on 4 vCPUs (Intel Xeon).", "Together these used 3.3 vCPU-minutes."]}}